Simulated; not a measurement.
{"formula": "LiBa5GaN3F5", "space_group": "Pnma", "property": "refractive index and optical absorption", "method": {"name": "r²SCAN by independent particles, moved to HSE06's gap, without excitons, local fields, phonons or spin–orbit coupling", "program": "dft", "known_error": "In our tests on 54 crystals with direct gaps over 1.2 eV, it missed the refractive index measured below the gap by 3% on average, while Abbe numbers were about a quarter too high, and absorption near the edge was often only half the measured."}, "notes": ["The onsets share the error of HSE06's gap. In our tests on 150 semiconductors to which it gave 1 to 4 eV, HSE06 missed the measured gap by 0.3 eV on average, and was up to about 1 eV too narrow in ionic ones.", "The remaining notes are on the crystal's structure and ground state.", "The gap in r²SCAN is typically 20 to 30% too narrow, by our tests."], "values": {"refractive_index_at_long_wavelengths": 2.08, "electronic_permittivity": 4.34, "refractive_index_at_589_nm": 2.25, "refractive_index_at_589_nm_by_polarisation": {"along a": 2.34, "along b": 2.06, "along c": 2.33}, "birefringence_at_long_wavelengths": 0.161, "birefringence_at_589_nm": 0.281, "abbe_number": null, "onset_of_direct_absorption_at_1_per_μm_eV": 2.54, "onset_above_band_gap_eV": 0.25, "onset_of_direct_absorption_at_10_per_μm_eV": 2.82, "direct_absorption_at_589_nm_per_μm": 0, "efficiency_of_an_ideal_solar_cell_0.5_μm_thick_by_direct_absorption_percent": 11.2}, "structure": {"cell": {"a": 15.386, "b": 5.701, "c": 12.192}, "sites": [["Li", "4c", 0.0486, 0.25, 0.0955], ["Ba", "4c", 0.0106, 0.25, 0.3779], ["Ba", "4c", 0.0637, 0.25, 0.8176], ["Ba", "4c", 0.245, 0.25, 0.2217], ["Ba", "4c", 0.3354, 0.25, 0.8672], ["Ba", "4c", 0.3443, 0.25, 0.5301], ["Ga", "4c", 0.1414, 0.25, 0.5758], ["N", "4c", 0.0205, 0.25, 0.6013], ["N", "4c", 0.1853, 0.25, 0.4282], ["N", "4c", 0.2185, 0.25, 0.6978], ["F", "4a", 0, 0, 0], ["F", "4c", 0.1735, 0.25, 0.0095], ["F", "4c", 0.4065, 0.25, 0.3141], ["F", "8d", 0.089, 0.0127, 0.1993]], "relaxed_in": "r²SCAN", "starting_structure": "a calculated one from the Materials Project"}, "ground_state": {"method": "r²SCAN", "program": "dft", "energy_above_hull_meV_per_atom": 0, "magnetic_order": "none"}, "notes_on_the_results": {"notes": ["Every transition is moved up by 0.55 eV, which makes the least direct gap 2.29 eV, as in HSE06. That is also its band gap.", "The transition across r²SCAN's least direct gap, at Γ, is forbidden or nearly so: its Kane energy 2|p|²/m is under 0.01 eV. The first transition at that point whose mean Kane energy is 1 eV or more lies 1.91 eV higher.", "Some polarisation reaches 1 per μm at 2.52 eV, and at 2.67 eV all of them do, a spread of 0.15 eV. By axis, it is first reached at 2.52 eV along a, 2.67 eV along b and 2.54 eV along c.", "Up to 9 eV, the mean ε₂, smoothed by 0.1 eV, has peaks of 2.4 at 3.2 eV, 3.1 at 4.8 eV and 4.0 at 6.7 eV.", "The mean index rises by 0.3437 from 656 to 486 nm, for an Abbe number of 3.6, which doesn't count, since the crystal absorbs at or near those wavelengths.", "Sunlight (AM1.5G) offers 9.1 mA/cm² above the band gap of 2.29 eV, of which a film 500 nm thick on a mirror, with no reflection at its front, absorbs 6.1. With only the radiative loss of a perfect absorber with that gap, a film's efficiency would be 11.2%."]}, "run_times": {"this_property": ["HSE06 single point with band energies (60 atoms, 6 k-points, bands at 8 k-points): 73 s on 32 vCPUs (Intel Xeon).", "r²SCAN single point with independent-particle optics (60 atoms, 16 k-points, 8-point k-mesh for the optics, 543 bands, k·p interpolation between the k-points): 78 s on 16 vCPUs (AMD EPYC).", "r²SCAN single point with independent-particle optics (60 atoms, 16 k-points, 1 k-point for the optics, 191 empty bands): 46 s on 16 vCPUs (AMD EPYC).", "Together these used 72 vCPU-minutes."]}}